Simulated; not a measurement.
{"formula": "Mg2CdZn2Te5", "space_group": "I-4m2", "property": "surface energy and band edges", "of": {"face": "(0 0 1)", "termination": "half a plane of Cd, with Te at 1.71 Å beneath it as cut"}, "method": {"name": "r²SCAN+rVV10 on a slab, with HSE06 for the band edges that are marked so", "program": "dft", "known_error": "In our tests on ten faces, ionisation energies were on average 0.4 eV off in HSE06 and 0.8 in r²SCAN, and up to 1.1 and 1.7 too low (MgO), and seven faces' affinities 0.3 and 0.4 eV off on average, and up to 0.9 and 1.2; the surface energy is untested."}, "notes": ["The cut leaves half of one plane on each side, and a face that ends in a whole plane can have very different values.", "The cut breaks 10.1 Cd–Te (2.81 Å) bonds per nm², for the two new faces together.", "The slab is bare and stoichiometric. A learned potential (PET-OMat) chose its cut and starting positions, from which r²SCAN+rVV10 relaxed it, with its middle held. A reconstruction may have been missed.", "The remaining notes are on the crystal's structure and ground state.", "The gap in r²SCAN+rVV10 is typically 20 to 30% too narrow, by our tests.", "With spin–orbit coupling a gap in r²SCAN+rVV10 is usually too narrow, so it needn't be nearer the real one than the gap without."], "caution": "Some of these results are doubtful; see the notes after them.", "structure": {"cell": {"a": 4.446, "c": 31.845}, "sites": [["Mg", "4e", 0, 0, 0.1979], ["Cd", "2a", 0, 0, 0], ["Zn", "4e", 0, 0, 0.4005], ["Te", "2c", 0, 0.5, 0.25], ["Te", "4f", 0, 0.5, 0.0538], ["Te", "4f", 0, 0.5, 0.6456]], "relaxed_in": "r²SCAN+rVV10", "starting_structure": "a calculated one, made by putting other elements into a structure from the Materials Project or the Crystallography Open Database and relaxing it with the learned potential PET-OMat", "slab": {"atoms": 40, "thickness_A": 31.8, "surface_cell": {"a": 6.29, "b": 6.29, "gamma": 90.0}}}, "values": {"surface_energy_J_per_m2": 0.53, "ionisation_energy_eV": 5.33, "electron_affinity_eV": 3.42, "ionisation_energy_hse06_eV": 5.54, "electron_affinity_hse06_eV": 3.21, "gap_at_face_eV": 1.91, "tensile_surface_stress_averaged_over_directions_N_per_m": 0.0, "outer_atoms_move_out_from_slab_middle_A": {"Cd": -1.41}}, "ground_state": {"method": "r²SCAN+rVV10", "program": "dft", "energy_above_hull_meV_per_atom": 15, "magnetic_order": "none"}, "notes_on_the_results": {"notes": ["Relaxing moves Cd atoms by up to 1.4 Å, so the values are of a face that has rearranged, and may no longer end as it was cut.", "The values leave out spin–orbit coupling, which takes the crystal's gap from 1.91 to 1.65 eV, and can move both band edges.", "Another cut of this face gives 0.47 J/m², as the mean of its two sides."]}, "run_times": {"this_property": ["The learned potential PET-OMat, first guess at the structure, which DFT may not use (10 atoms): 10 s on 4 vCPUs (AMD EPYC).", "The learned potential PET-OMat, screening and relaxations of candidate slabs, 4 runs (at most 128 atoms): from 31 s (1 face) to 4.1 min (14 faces) on 16 vCPUs (Intel Xeon), summing to 6.3 min.", "r²SCAN+rVV10 relaxation in a fixed cell, 8 runs (cell with vacuum): from 17 s (20 atoms, 9 k-points, 5 steps) to 2.6 min (80 atoms, 4 k-points, 5 steps) on 16 vCPUs (AMD EPYC), summing to 8.1 min.", "r²SCAN+rVV10 single point, 15 runs: from 18 s (20 atoms, 16 k-points, cell with vacuum) to 3.9 min (50 atoms, 52 k-points, cell with vacuum) on 16 vCPUs (AMD EPYC), summing to 18 min.", "r²SCAN+rVV10 single point, 7 runs: from 20 s (10 atoms, 44 k-points) to 48 s (20 atoms, 16 k-points, cell with vacuum) on 4 vCPUs (AMD EPYC), summing to 3.4 min.", "r²SCAN+rVV10 single point with band energies, 4 runs (cell with vacuum): from 44 s (40 atoms, 16 k-points, bands at 13 k-points) to 4.7 min (80 atoms, 5 k-points, bands at 15 k-points) on 16 vCPUs (AMD EPYC), summing to 9.8 min.", "r²SCAN+rVV10 single point with band energies (10 atoms, 25 k-points, bands at 1 k-point): 10 s on 4 vCPUs (AMD EPYC).", "HSE06 single point with band energies (10 atoms, 25 k-points, bands at 1 k-point): 26 s on 16 vCPUs (AMD EPYC).", "HSE06 single point (50 atoms, 2 k-points, cell with vacuum): 37 min on 32 vCPUs (AMD EPYC).", "HSE06 single point, 3 runs (cell with vacuum): from 4.4 min (20 atoms, 4 k-points) to 47 min (50 atoms, 3 k-points) on 16 vCPUs (AMD EPYC), summing to 56 min.", "Together these used 46 vCPU-hours.", "These runs were for 6 cuts of its faces together."]}}